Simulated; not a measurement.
{"formula": "InTi3S6", "space_group": "R-3", "property": "Bader charges", "method": {"name": "r²SCAN, with Bader's analysis of the density", "program": "our DFT code", "known_error": "In our tests on over 100 crystals, our DFT code's and VASP's mean charges of an element differed by 0.01 e in the median, and by about 0.3 e at most, in perchlorates, where our DFT code's match a calculation with all the electrons."}, "notes": ["A Bader charge is not an oxidation state: in a salt it's usually smaller, and in an alloy it also counts how the atoms share the space.", "Our own script averages the atoms' charges, and gives any maximum of the density on a bond between two like atoms of a non-metal or metalloid to those atoms.", "Electrons between the atoms, as in an electride, count as an atom's unless the density has a maximum there."], "structure": {"cell": {"a": 5.931, "c": 22.889}, "sites": [["In", "3a", 0, 0, 0], ["Ti", "3b", 0, 0, 0.5], ["Ti", "6c", 0, 0, 0.1689], ["S", "18f", 0.001, 0.3359, 0.7711]], "relaxed_in": "r²SCAN", "starting_structure": "a calculated one from the Open Quantum Materials Database"}, "values": {"mean_charges_e": {"In": 0.82, "Ti": 1.82, "S": -1.05}, "mean_basin_volumes_Å3": {"In": 31.4, "Ti": 8.9, "S": 27.0}}, "ground_state": {"method": "r²SCAN", "program": "our DFT code", "energy_above_hull_meV_per_atom": 38, "magnetic_order": "none"}, "notes_on_the_results": {"notes": ["The basins leave out 5% of the cell, where the density is under 0.001 electrons per bohr³."]}, "run_times": {"this_property": ["Our DFT code, r²SCAN single point with Bader charges (10 atoms, 500 k-points): 10 s on 16 vCPUs (AMD EPYC)."]}}